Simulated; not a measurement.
{"formula": "KNiP3O9", "space_group": "R3", "property": "refractive index and optical absorption", "method": {"name": "r²SCAN+U by independent particles, moved to HSE06's gap, without excitons, local fields, phonons or spin–orbit coupling", "program": "dft", "known_error": "We have no test on magnets, and in our tests on 54 other crystals with direct gaps over 1.2 eV, it missed the refractive index measured below the gap by 3% on average."}, "notes": ["In a magnet one shift for all transitions is crude, and those within an ion's own shell, which colour many such crystals, are missing.", "The onsets share the error of HSE06's gap. In our tests on 44 magnetic insulators of 3d metals, HSE06 missed the measured gap, mostly an edge of absorption, by 0.7 eV on average, and was usually too wide.", "Coordinates of k are in the reciprocal axes of the conventional cell.", "The remaining notes are on the crystal's structure and ground state.", "In our tests on oxides of divalent Mn or Ni, the gap in r²SCAN with a U was mostly too narrow, by up to 1.8 eV.", "r²SCAN+U can choose the wrong magnetic order, or give one to a crystal that really has none."], "caution": "The crystal's structure or ground state is in some doubt; see the notes after the results.", "structure": {"cell": {"a": 10.107, "c": 6.968}, "sites": [["K", "3a", 0, 0, 0], ["Ni", "3a", 0, 0, 0.4922], ["P", "9b", 0.1051, 0.7615, 0.3592], ["O", "9b", 0.0538, 0.7016, 0.5742], ["O", "9b", 0.0778, 0.89, 0.316], ["O", "9b", 0.1881, 0.0732, 0.6671]], "relaxed_in": "r²SCAN+U (U = 2.4 eV on Ni)", "starting_structure": "a measured one from the Crystallography Open Database"}, "values": {"refractive_index_at_long_wavelengths": 1.54, "electronic_permittivity": 2.36, "refractive_index_at_589_nm": 1.55, "refractive_index_at_589_nm_by_polarisation": {"across c": 1.55, "along c": 1.53}, "birefringence_at_long_wavelengths": 0.021, "birefringence_at_589_nm": 0.022, "abbe_number": 74, "onset_of_direct_absorption_at_1_per_μm_eV": 6.23, "onset_above_band_gap_eV": 0.02, "onset_of_direct_absorption_at_10_per_μm_eV": 7.37, "direct_absorption_at_589_nm_per_μm": 0, "efficiency_of_an_ideal_solar_cell_0.5_μm_thick_by_direct_absorption_percent": 0.0}, "ground_state": {"method": "r²SCAN+U", "program": "dft", "energy_above_hull_meV_per_atom": 0, "magnetic_order": "ferromagnetic", "kind_of_order_is_decided_in_this_method": false}, "notes_on_the_results": {"notes": ["Every transition is moved up by 1.13 eV, which makes the least direct gap 6.21 eV, as in HSE06. That is also its band gap.", "The transition across r²SCAN+U's least direct gap, at a point near k = (0, 0, 0.37), is weak: its Kane energy 2|p|²/m is 0.02 eV, as a mean over polarisations (0.00 across c and 0.06 along c). The first transition at that point whose mean Kane energy is 1 eV or more lies 2.90 eV higher.", "The polarisations' onsets lie close together: their spread, from where one reaches 1 per μm to where all do, is 0.01 eV.", "Up to 13 eV, the mean ε₂, smoothed, has peaks of 0.57 at 7.7 eV, 2.5 at 11.4 eV and 2.6 at 12.4 eV.", "The remaining notes are on the crystal's structure and ground state.", "The magnetic order is undecided, since the lowest states are too close to rank with confidence."]}, "run_times": {"this_property": ["HSE06 single point with band energies (14 atoms, 3×3×3 k-mesh, bands at 5 k-points, spin-polarised): 45 s on 16 vCPUs (AMD EPYC).", "r²SCAN+U single point with independent-particle optics, 2 runs (14 atoms, 256 k-points, spin-polarised): 43 s (1 k-point for the optics, 33 empty bands) and 3.6 min (49 empty bands) on 16 vCPUs (AMD EPYC).", "Together these used 81 vCPU-minutes."]}}